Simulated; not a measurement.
{"series": "Na on Ba's site in different crystals", "what_changes": "the host, in order of its band gap", "about": "These values are gathered from the members' own records, and the series may have further members that aren't given here. A pair of members is compared in the methods that have both. The methods disagree on it if two put it in opposite orders, each by more than any stated margin, and it's otherwise too close to tell if one is within that margin. Signs are counted likewise. A percentage is null where the mean size is within the margin. Agreement between methods doesn't show that they're right.", "quantities": [{"quantity": "the donor level, at which it stops being positive, in eV below the conduction-band bottom", "methods_and_checks": ["Each member is one guest atom in a supercell at one k-point, corrected for the cell's size, and usually by a larger cell in r²SCAN, which in narrow gaps has four. With VASP its structures were searched for in PBEsol and relaxed in r²SCAN, with rVV10 where that is named. The hybrids HSE06 and DD-RSH-CAM, in our DFT code, start mainly from those and from each other's, and r²SCAN's levels are set against HSE06's band edges, so the three aren't independent. Spin–orbit coupling is left out. Where an element has several sites, members may be on different ones. A value that isn't settled is left out, and the members' own records have further doubts. On 104 measured levels r²SCAN was 14% of the gap off on average, which passed our mark. It missed on 3d metals on a site and in Ge. On 105 measured levels HSE06 was 13% of the gap off on average, which passed our mark. It missed on 3d metals on a site, on interstitials and in Ge. On 98 measured levels DD-RSH-CAM was 16% of the gap off on average, which passed our mark. It missed on 3d metals on a site, on interstitials, in Ge, on single acceptors, on interstitial hydrogen and on 3d metals. The tests of the method as it's run here weren't blind: the calculation, and our rules for which values count, were refined after results on those cases had been seen, though nothing was fitted to them. In earlier blind tests against measurement, all three passed our mark on hydrogen and missed it on single donors, and r²SCAN passed it on 3d metals and missed it on single acceptors. A level in the gap is never negative, so the tally of signs says nothing here."], "members": [{"member": "BaTiO3 (P4mm)", "note": "It is (+1/−1) in each method. The host is probably unstable at 0 K.", "r²SCAN": 2.87, "HSE06": 2.72, "DD-RSH-CAM": 3.13}, {"member": "BaTiO3 (R3m)", "note": "It is (+1/−1) in each method.", "r²SCAN": 3.31, "HSE06": 3.32, "DD-RSH-CAM": 3.72}], "agreement": {"margin": 0.05, "all methods": {"on_each_member's_sign": {"agree": 2, "disagree": 0}, "on_each_pair's_order": {"agree": 1, "disagree": 0}}, "HSE06 against r²SCAN": {"on_each_member's_sign": {"agree": 2, "disagree": 0}, "on_each_pair's_order": {"agree": 1, "disagree": 0}, "mean_difference": -0.07, "mean_absolute_difference_as_percent_of_the_mean_size": 2.6, "mean_absolute_difference_in_changes_between_members_as_percent_of_their_mean_size": 36.4}, "DD-RSH-CAM against r²SCAN": {"on_each_member's_sign": {"agree": 2, "disagree": 0}, "on_each_pair's_order": {"agree": 1, "disagree": 0}, "mean_difference": 0.335, "mean_absolute_difference_as_percent_of_the_mean_size": 10.8, "mean_absolute_difference_in_changes_between_members_as_percent_of_their_mean_size": 34.1}}}, {"quantity": "the acceptor level, at which it turns negative, in eV above the valence-band top", "methods_and_checks": ["Each member is one guest atom in a supercell at one k-point, corrected for the cell's size, and usually by a larger cell in r²SCAN, which in narrow gaps has four. With VASP its structures were searched for in PBEsol and relaxed in r²SCAN, with rVV10 where that is named. The hybrids HSE06 and DD-RSH-CAM, in our DFT code, start mainly from those and from each other's, and r²SCAN's levels are set against HSE06's band edges, so the three aren't independent. Spin–orbit coupling is left out. Where an element has several sites, members may be on different ones. A value that isn't settled is left out, and the members' own records have further doubts. On 104 measured levels r²SCAN was 14% of the gap off on average, which passed our mark. It missed on 3d metals on a site and in Ge. On 105 measured levels HSE06 was 13% of the gap off on average, which passed our mark. It missed on 3d metals on a site, on interstitials and in Ge. On 98 measured levels DD-RSH-CAM was 16% of the gap off on average, which passed our mark. It missed on 3d metals on a site, on interstitials, in Ge, on single acceptors, on interstitial hydrogen and on 3d metals. The tests of the method as it's run here weren't blind: the calculation, and our rules for which values count, were refined after results on those cases had been seen, though nothing was fitted to them. In earlier blind tests against measurement, all three passed our mark on hydrogen and missed it on single donors, and r²SCAN passed it on 3d metals and missed it on single acceptors. A level in the gap is never negative, so the tally of signs says nothing here."], "members": [{"member": "BaTiO3 (P4mm)", "note": "It is (+1/−1) in each method. The host is probably unstable at 0 K.", "r²SCAN": 0.44, "HSE06": 0.63, "DD-RSH-CAM": 1.18}, {"member": "BaTiO3 (R3m)", "note": "It is (+1/−1) in each method.", "r²SCAN": 0.65, "HSE06": 0.84, "DD-RSH-CAM": 1.47}], "agreement": {"margin": 0.05, "all methods": {"on_each_member's_sign": {"agree": 2, "disagree": 0}, "on_each_pair's_order": {"agree": 1, "disagree": 0}}, "HSE06 against r²SCAN": {"on_each_member's_sign": {"agree": 2, "disagree": 0}, "on_each_pair's_order": {"agree": 1, "disagree": 0}, "mean_difference": 0.19, "mean_absolute_difference_as_percent_of_the_mean_size": 34.9, "mean_absolute_difference_in_changes_between_members_as_percent_of_their_mean_size": 0.0}, "DD-RSH-CAM against r²SCAN": {"on_each_member's_sign": {"agree": 2, "disagree": 0}, "on_each_pair's_order": {"agree": 1, "disagree": 0}, "mean_difference": 0.78, "mean_absolute_difference_as_percent_of_the_mean_size": 143.1, "mean_absolute_difference_in_changes_between_members_as_percent_of_their_mean_size": 38.1}}}, {"quantity": "formation energy from the elements at 0 K, with the Fermi level in mid-gap, in eV", "methods_and_checks": ["The guest comes from its element at 0 K, and any atom that it replaces returns to its own, so no compound limits their chemical potentials. The Fermi level is in the middle of HSE06's gap, and each method has its own lowest charge there. The elements have r²SCAN's structures and magnetic orders in each method, but for weak moments and moves worth under 0.05 eV, and any change that r²SCAN found in a larger supercell is added in each. Unless it's noted otherwise, the r²SCAN and rev-vdW-DF2 values are VASP's, shifted by our DFT code's difference from it on single points in r²SCAN. The HSE06 value comes from the same code and supercells as its levels, with no dispersion forces. The rev-vdW-DF2 value comes from single points in VASP on r²SCAN's structures and spins, at each charge within 0.5 eV of the lowest in r²SCAN. HSE06's and rev-vdW-DF2's formation energies haven't been checked against measurements."], "members": [{"member": "BaTiO3 (P4mm)", "note": "The shift of VASP's values is 0.20 eV upwards. The host is probably unstable at 0 K.", "r²SCAN": 3.85, "HSE06": 3.64, "rev-vdW-DF2": 3.87}, {"member": "BaTiO3 (R3m)", "note": "The shift of VASP's values is 0.22 eV upwards.", "r²SCAN": 3.84, "HSE06": 3.61, "rev-vdW-DF2": 3.84}], "agreement": {"margin": 0.1, "all methods": {"on_each_member's_sign": {"agree": 2, "disagree": 0}, "on_each_pair's_order": {"agree": 0, "disagree": 0, "too_close_to_tell": 1}}, "HSE06 against r²SCAN": {"on_each_member's_sign": {"agree": 2, "disagree": 0}, "on_each_pair's_order": {"agree": 0, "disagree": 0, "too_close_to_tell": 1}, "mean_difference": -0.22, "mean_absolute_difference_as_percent_of_the_mean_size": 5.7, "mean_absolute_difference_in_changes_between_members_as_percent_of_their_mean_size": null}, "rev-vdW-DF2 against r²SCAN": {"on_each_member's_sign": {"agree": 2, "disagree": 0}, "on_each_pair's_order": {"agree": 0, "disagree": 0, "too_close_to_tell": 1}, "mean_difference": 0.01, "mean_absolute_difference_as_percent_of_the_mean_size": 0.3, "mean_absolute_difference_in_changes_between_members_as_percent_of_their_mean_size": null}}}]}